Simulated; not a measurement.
{"title": "BH₃(g) → BH₂* + H*, at the two atoms of one dimer (bare Ge and bare Ge) on Si(001)-2×1, with its top two layers of Ge", "sort": "dissociative adsorption", "process": "epitaxy on Si from the vapour, or its doping, pretreatment or contamination", "equation": "BH₃(g) → BH₂* + H*", "surface": "Si(001)-2×1, with its top two layers of Ge: rows of dimers, eight to a cell. It is clean. The site is the two atoms of one dimer (Ge and Ge), which are bare. In the equation, * marks a group on the surface.", "molecules": ["borane"], "series": [{"series": "dissociative adsorption, as the top layers change (reaction: BH₃(g) → BH₂* + H*; crystal: Si; face: (001)-2×1; cover of the other sites: none; site: the two atoms of one dimer)", "what_changes": "the top layers", "here": "with its top two layers of Ge, at the two atoms of one dimer (bare Ge and bare Ge)"}, {"series": "dissociative adsorption, as the reaction changes (crystal: Si; face: (001)-2×1; cover of the other sites: none; top layers: with its top two layers of Ge; at the two atoms of one dimer (bare Ge and bare Ge))", "what_changes": "the reaction", "here": "BH₃(g) → BH₂* + H*"}], "method": {"slab": "The slab has 7 atomic layers, and was built at the bulk's r²SCAN+rVV10 lattice constants. Its lowest two layers are held, as is the underside's ending of H. The top's reconstruction and cover were chosen, and weren't tested against others. For this record DFT relaxed all but the 64 held atoms of the slab's 144 (Ge₃₂Si₈₀H₃₂), in a periodic cell of 15.37 by 15.37 Å at 90° (2.36 nm²) that is 25 Å high.", "dft": "Plane-wave PAW DFT in our DFT code, with a cutoff of 510 eV (around which the plane waves fade out), the single k-point (0.25, 0.25), Gaussian smearing of 0.02 eV and a dipole correction. Each gas is one molecule in a box, at the same cutoff. Structures were converged on r²SCAN+rVV10's own forces, to 0.03 eV/Å unless a doubt says otherwise, by our optimiser, in which a learned potential only chooses the next point. Each energy is then a single point with a search for lower electronic states, magnetic ones included. The values in HSE06-D3(BJ), rev-vdW-DF2 and RPBE are such single points on r²SCAN+rVV10's structures, and not those methods' own minima or saddles. RPBE has no dispersion term, so can put a state that dispersion binds, as it does a large adsorbed molecule, far too high.", "search": "Paths were searched with the potential PET-MAD (PET-MAD-S 1.6, learned from r²SCAN without spin), with D3(BJ) added. From 2 choices of reacting atoms it relaxed 209 poses with the bonds half made, tried to climb from 21 of them to saddles, and drove the bonds from 20 other starts, and found 14 paths, repeats included. Some of those tries were on this slab with its other bare atoms of group IV capped by H, since the potential can let them catch the fragments. A saddle from there was only a first guess on the bare slab. 3 of the lowest paths were then tried in DFT. The record gives one that runs downhill from the gas if there is one, and otherwise the lowest, preferring those without side reactions. Each saddle has a negative curvature in DFT, and was followed down on both sides. A lower path, or another reaction altogether, may exist. Any barrier between the gas and the path's start wasn't searched for in DFT. For the product, DFT also began from a like step's form, with this step's elements put in and relaxed on a learned potential.", "zero_point_terms": "They are harmonic, from the vibrations of 10 atoms at and around the reacting bonds, with all the others held. Each is for r²SCAN+rVV10's own states, and needn't suit a method whose value is between others.", "warnings": "The optimiser's points go through the program's interface for dynamics, which can warn of a trajectory's energy whenever the search jumps to an unrelated structure. A real change of electronic state at a given structure shows against its single point, and is then listed as a doubt."}, "known_errors": ["This sort of step missed our check against measurements. Against 3 measured activation energies of hydrides' and HCl's sticking on Si(001) and Ge(001), with zero-point terms added and the lowest of our mechanisms for each, r²SCAN+rVV10 was off by 0.33 eV on average (98% of their mean size), and too low in each. On the same structures the error was 0.26 eV (77%) in HSE06-D3(BJ), 0.21 eV (62%) in rev-vdW-DF2, 0.19 eV (57%) in RPBE. An apparent activation energy of sticking is only a rough measure of the saddle's energy from the gas.", "In 94 random steps of this kind, a second search with two to four times the tries found a path more than 0.1 eV lower, or one with no barrier, in 6, where barriers averaged 1.0 eV. Six slower ones hadn't ended, and neither search can find a mechanism that wasn't among its routes.", "On our structures, mostly of non-metals, VASP's single points repeated 133 of r²SCAN+rVV10's barriers to 0.008 eV on average (1% of their mean size), and 159 reaction energies to 0.012 eV (1%). A finer k-mesh moved such values by under 0.01 eV on average (under 1%), and by 0.17 eV at most.", "Energies are electronic ones, extrapolated to no smearing, with no zero-point, thermal or entropy terms and no spin–orbit coupling. They hold for this slab and coverage, and the slab's size wasn't varied for this case."], "reacting_bonds": {"site_and_mechanism": "BH₂ goes to a surface Ge atom and H to the other", "bonds_to_form": ["B145–Ge12", "H146–Ge11"], "bonds_to_break": ["B145–H146"]}, "outcome": "One saddle was found on the path.", "values": [{"quantity": "barrier", "definition": "The energy of the saddle less that of the path's start.", "eV": {"r²SCAN+rVV10": 0.13, "HSE06-D3(BJ)": 0.13, "rev-vdW-DF2": 0.18, "RPBE": 0.2}, "agreement": "The slab's 3 methods with dispersion span 0.05 eV, or 38% of r²SCAN+rVV10's value.", "zero_point_term_to_add_eV": {"r²SCAN+rVV10": -0.05}}, {"quantity": "saddle's energy from the gas", "definition": "The energy of the saddle less that of the reactants apart. It's negative where the saddle lies below the gas's level.", "eV": {"r²SCAN+rVV10": -1.31, "HSE06-D3(BJ)": -1.27, "rev-vdW-DF2": -0.98, "RPBE": -0.64}, "agreement": "The slab's 3 methods with dispersion agree on the sign, and span 0.33 eV, or 25% of r²SCAN+rVV10's value. RPBE, without dispersion, has the same sign as r²SCAN+rVV10.", "zero_point_term_to_add_eV": {"r²SCAN+rVV10": 0.04}}, {"quantity": "reverse barrier", "definition": "The energy of the saddle less that of the path's end.", "eV": {"r²SCAN+rVV10": 0.16, "HSE06-D3(BJ)": 0.16, "rev-vdW-DF2": 0.2, "RPBE": 0.16}, "agreement": "The slab's 3 methods with dispersion span 0.04 eV, or 25% of r²SCAN+rVV10's value.", "zero_point_term_to_add_eV": {"r²SCAN+rVV10": -0.02}}, {"quantity": "adsorption energy", "definition": "The energy of the path's start less that of the reactants apart. It's negative where the gas binds. In that state Ge12–B145 formed already, though none of the step's bonds has parted. Only places near the reacting sites were searched.", "eV": {"r²SCAN+rVV10": -1.43, "HSE06-D3(BJ)": -1.4, "rev-vdW-DF2": -1.17, "RPBE": -0.84}, "agreement": "The slab's 3 methods with dispersion agree on the sign, and span 0.26 eV, or 18% of r²SCAN+rVV10's value. RPBE, without dispersion, has the same sign as r²SCAN+rVV10.", "zero_point_term_to_add_eV": {"r²SCAN+rVV10": 0.09}}, {"quantity": "reaction energy", "definition": "The energy of the path's end less that of the reactants apart. It's negative where the step releases energy. The product is the minimum in which this path ends, and may not be the lowest.", "eV": {"r²SCAN+rVV10": -1.47, "HSE06-D3(BJ)": -1.43, "rev-vdW-DF2": -1.18, "RPBE": -0.8}, "agreement": "The slab's 3 methods with dispersion agree on the sign, and span 0.29 eV, or 20% of r²SCAN+rVV10's value. RPBE, without dispersion, has the same sign as r²SCAN+rVV10.", "zero_point_term_to_add_eV": {"r²SCAN+rVV10": 0.06}}, {"quantity": "reaction energy to the lowest product found", "definition": "The same equation's energy, to the lowest product found, which DFT relaxed from a form that this or a like step had reached. This case's series take this value. Its route or site, before it relaxed: BH₂ goes to a surface Ge atom and H to the other. In it Ge11 is bonded to H146, Ge27, Ge23 and Ge12; Ge12 is bonded to B145, Ge28, Ge11 and Ge24; B145 is bonded to H148, H147, Ge12 and Ge24; H146 is bonded to Ge11.", "eV": {"r²SCAN+rVV10": -1.7, "HSE06-D3(BJ)": -1.65, "rev-vdW-DF2": -1.39, "RPBE": -0.97}, "agreement": "The slab's 3 methods with dispersion agree on the sign, and span 0.31 eV, or 18% of r²SCAN+rVV10's value. RPBE, without dispersion, has the same sign as r²SCAN+rVV10."}], "rate_constants": {"about": "log₁₀ of rates in s⁻¹ over one saddle at one site, by harmonic transition-state theory. Each takes its method's energies, and r²SCAN+rVV10's quantum vibrations of the atoms that the zero-point terms cover, with those under 50 cm⁻¹ raised to that. The spread is that of the methods with dispersion. It isn't the whole error, since tunnelling, other paths, anharmonic motion and the other atoms' entropy are left out. None is given where a barrier is too low for the theory, or from a molecule that the method binds by under 3kT. They haven't been checked against measurements, and aren't rates of growth or etching.", "tables": [{"of": "From the path's start over the saddle. The molecule can desorb instead, so this doesn't rank gases by how readily they react.", "rates": [{"celsius": 400, "log10_per_second": {"r²SCAN+rVV10": null, "HSE06-D3(BJ)": 12.2, "rev-vdW-DF2": 11.8, "RPBE": 11.7}}, {"celsius": 600, "log10_per_second": {"r²SCAN+rVV10": null, "HSE06-D3(BJ)": null, "rev-vdW-DF2": 12.1, "RPBE": 12.1}}, {"celsius": 800, "log10_per_second": {"r²SCAN+rVV10": null, "HSE06-D3(BJ)": null, "rev-vdW-DF2": 12.3, "RPBE": 12.3}}, {"celsius": 1000, "log10_per_second": {"r²SCAN+rVV10": null, "HSE06-D3(BJ)": null, "rev-vdW-DF2": 12.5, "RPBE": 12.4}}]}, {"of": "Backwards from the path's end over the saddle.", "rates": [{"celsius": 400, "log10_per_second": {"r²SCAN+rVV10": 11.8, "HSE06-D3(BJ)": 11.8, "rev-vdW-DF2": 11.5, "RPBE": 11.8}, "spread_in_decades": 0.3}, {"celsius": 600, "log10_per_second": {"r²SCAN+rVV10": 12.1, "HSE06-D3(BJ)": 12.1, "rev-vdW-DF2": 11.9, "RPBE": 12.1}, "spread_in_decades": 0.2}, {"celsius": 800, "log10_per_second": {"r²SCAN+rVV10": 12.3, "HSE06-D3(BJ)": 12.3, "rev-vdW-DF2": 12.1, "RPBE": 12.3}, "spread_in_decades": 0.2}, {"celsius": 1000, "log10_per_second": {"r²SCAN+rVV10": 12.4, "HSE06-D3(BJ)": 12.4, "rev-vdW-DF2": 12.2, "RPBE": 12.4}, "spread_in_decades": 0.2}]}]}, "states": {"about": "All of these are r²SCAN+rVV10's, unless a key names another method. An atom's number is its place in the cell, and a bonded neighbour is any atom within about 1.3 times the sum of the covalent radii, which at a saddle can be a mere contact. Energies count from the surface before the step, with any arriving gas far away. An imaginary wavenumber is from DFT's curvature along a direction that the optimiser's model gave, so its size is a lower limit. Stiff vibrations are the harmonic ones above 1300 cm⁻¹, of the atoms around the reacting bonds alone. Bader's charges are left out where their basins were doubtful, and on a slab with covalent bonds between like atoms, where their signs can mislead. Löwdin's are on another scale, and are too positive by the electrons that their orbitals miss, as their mean shows. A slab's gap and edges are those of the whole thin slab at its k-points, surface states and underside included, so they aren't the material's own. Those points omit Γ, so they can overstate even the slab's gap, and serve only to compare states. Where a molecule has no bound empty level, its LUMO is a state of its box. The dipole is the whole cell's, and is positive where its positive end is on top.", "in_order": [{"state": "the surface before the step", "is": "a minimum", "bonded_neighbours_Å": {"Ge11": "Ge27 2.40, Ge23 2.40, Ge12 2.52", "Ge12": "Ge24 2.50, Ge28 2.50, Ge11 2.52"}, "loewdin_charges_e": {"Ge11": 0.23, "Ge12": -0.08, "mean of all atoms": 0.04}, "gap_eV": {"r²SCAN+rVV10": 0.76, "HSE06-D3(BJ)": 1.14}, "band_edges_from_the_vacuum_eV": {"r²SCAN+rVV10": {"highest_filled": -5.04, "lowest_empty": -4.28}, "HSE06-D3(BJ)": {"highest_filled": -5.16, "lowest_empty": -4.02}}, "dipole_e_Å": 0.0}, {"state": "the arriving gas", "is": "a molecule of BH₃", "lengths_Å": {"B145–H146": 1.19}, "stiff_vibrations_per_cm": [2560, 2691, 2692], "bonded_neighbours_Å": {"B145": "H147 1.19, H148 1.19, H146 1.19", "H146": "B145 1.19"}, "loewdin_charges_e": {"B145": 0.02, "H146": 0.06, "mean of all atoms": 0.05}, "homo_lumo_gap_eV": {"r²SCAN+rVV10": 6.27, "HSE06-D3(BJ)": 7.17}}, {"state": "the path's start", "is": "a minimum", "energy_eV": -1.43, "lengths_Å": {"B145–Ge12": 2.14, "H146–Ge11": 1.71, "B145–H146": 1.36}, "stiff_vibrations_per_cm": [1466, 1564, 2534, 2638], "bonded_neighbours_Å": {"Ge11": "H146 1.71, B145 2.31, Ge27 2.42, Ge23 2.42, Ge12 2.55", "Ge12": "B145 2.14, Ge24 2.43, Ge28 2.43, Ge11 2.55", "B145": "H148 1.20, H147 1.20, H146 1.36, Ge12 2.14, Ge11 2.31", "H146": "B145 1.36, Ge11 1.71"}, "loewdin_charges_e": {"Ge11": 0.27, "Ge12": 0.11, "B145": -0.44, "H146": 0.1, "mean of all atoms": 0.04}, "gap_eV": {"r²SCAN+rVV10": 0.79, "HSE06-D3(BJ)": 1.18}, "dipole_e_Å": -0.1, "other_bonds_since_the_reactants": "Ge11–B145 formed"}, {"state": "the saddle", "is": "a saddle", "energy_eV": -1.31, "lengths_Å": {"B145–Ge12": 2.02, "H146–Ge11": 1.58, "B145–H146": 1.87}, "angles_deg": {"H146–B145–Ge12": 111, "B145–H146–Ge11": 89}, "imaginary_wavenumber_per_cm": 405, "stiff_vibrations_per_cm": [1898, 2563, 2677], "bonded_neighbours_Å": {"Ge11": "H146 1.58, Ge27 2.41, Ge23 2.41, Ge12 2.60, B145 2.44", "Ge12": "B145 2.02, Ge24 2.41, Ge28 2.41, Ge11 2.60", "B145": "H148 1.19, H147 1.19, Ge12 2.02, Ge11 2.44", "H146": "Ge11 1.58"}, "loewdin_charges_e": {"Ge11": 0.16, "Ge12": 0.16, "B145": -0.34, "H146": 0.05, "mean of all atoms": 0.04}, "gap_eV": {"r²SCAN+rVV10": 0.8, "HSE06-D3(BJ)": 1.18}, "dipole_e_Å": -0.08}, {"state": "the path's end", "is": "a minimum", "energy_eV": -1.47, "lengths_Å": {"B145–Ge12": 1.98, "H146–Ge11": 1.55, "B145–H146": 2.85}, "stiff_vibrations_per_cm": [1997, 2522, 2612], "bonded_neighbours_Å": {"Ge11": "H146 1.55, B145 2.21, Ge27 2.41, Ge23 2.41, Ge12 3.02", "Ge12": "B145 1.98, Ge24 2.41, Ge28 2.41, Ge11 3.02", "B145": "H148 1.20, H147 1.20, Ge12 1.98, Ge11 2.21", "H146": "Ge11 1.55"}, "loewdin_charges_e": {"Ge11": 0.23, "Ge12": 0.4, "B145": -0.55, "H146": -0.02, "mean of all atoms": 0.04}, "gap_eV": {"r²SCAN+rVV10": 0.8, "HSE06-D3(BJ)": 1.18}, "dipole_e_Å": -0.15, "other_bonds_since_the_reactants": "Ge11–B145 formed"}]}, "structures": {"about": "Positions in Å of the reacting groups and the atoms that hold them, with the vacuum along +z. The slab is periodic in its plane, so two bonded atoms may be printed a cell apart. The minima and saddles are r²SCAN+rVV10's.", "the path's start": "Ge11 8.54 7.69 14.78; Ge12 11.05 7.69 15.27; Ge23 7.78 5.59 13.85; Ge24 11.45 5.80 13.79; Ge27 7.78 9.78 13.85; Ge28 11.45 9.57 13.79; B145 9.60 7.69 16.84; H146 8.28 7.69 16.47; H147 9.67 6.64 17.41; H148 9.67 8.74 17.41", "the saddle": "Ge11 8.36 7.69 14.93; Ge12 10.95 7.69 15.18; Ge23 7.78 5.61 13.84; Ge24 11.45 5.78 13.79; Ge27 7.78 9.76 13.84; Ge28 11.45 9.59 13.79; B145 9.84 7.69 16.87; H146 8.01 7.69 16.47; H147 9.72 6.63 17.42; H148 9.72 8.74 17.42", "the path's end": "Ge11 7.95 7.69 15.19; Ge12 10.97 7.69 15.16; Ge23 7.75 5.69 13.85; Ge24 11.48 5.78 13.79; Ge27 7.75 9.68 13.85; Ge28 11.48 9.60 13.79; B145 9.63 7.69 16.61; H146 6.81 7.69 16.23; H147 9.52 6.64 17.19; H148 9.51 8.73 17.19"}, "run_times": ["relaxations with the learned potential PET-MAD and D3(BJ) (144 atoms): 44 s on 8 vCPUs (AMD EPYC).", "r²SCAN+rVV10 relaxation in our DFT code, with the learned potential PET-MAD choosing the steps, 7 runs (144 to 148 atoms): 75 to 248 s each on 16 vCPUs (AMD EPYC, AMD EPYC 9755).", "r²SCAN+rVV10 single point in our DFT code, with a search for lower electronic states, 10 runs (144 to 148 atoms): 101 to 341 s each on 16 vCPUs (AMD EPYC, AMD EPYC 9755).", "search for the step's paths with the learned potential PET-MAD and D3(BJ), 2 runs (148 to 162 atoms): 2,904 to 3,374 s each on 16 vCPUs (AMD EPYC, Intel Xeon).", "r²SCAN+rVV10 relaxation of a molecule in our DFT code, with the learned potential PET-MAD choosing the steps (4 atoms): 18 s on 8 vCPUs (AMD EPYC).", "r²SCAN+rVV10 single point of a molecule in our DFT code, with a search for lower electronic states (4 atoms): 20 s on 8 vCPUs (AMD EPYC).", "r²SCAN+rVV10 search for saddles and their ends in our DFT code, with the learned potential PET-MAD choosing the steps (148 atoms): 1,254 s on 16 vCPUs (AMD EPYC).", "rev-vdW-DF2 single point in our DFT code, with a search for lower electronic states, 2 runs (144 to 148 atoms): 106 to 216 s each on 16 vCPUs (AMD EPYC, AMD EPYC 9755).", "RPBE single point in our DFT code, with a search for lower electronic states, 2 runs (144 to 148 atoms): 104 to 144 s each on 16 vCPUs (AMD EPYC, AMD EPYC 9755).", "HSE06-D3(BJ) single point in our DFT code, with a search for lower electronic states (148 atoms): 26 s on one H100.", "rev-vdW-DF2 single point of a molecule in our DFT code, with a search for lower electronic states (4 atoms): 9 s on 8 vCPUs (AMD EPYC).", "RPBE single point of a molecule in our DFT code, with a search for lower electronic states (4 atoms): 6 s on 8 vCPUs (AMD EPYC).", "HSE06-D3(BJ) single point of a molecule in our DFT code, with a search for lower electronic states (4 atoms): 12 s on 8 vCPUs (AMD EPYC).", "HSE06-D3(BJ) single point in our DFT code, with a search for lower electronic states (144 atoms): 28 s on one H200.", "rev-vdW-DF2 single points on 3 structures in our DFT code, with a search for lower electronic states (148 atoms): 489 s on 16 vCPUs (AMD EPYC).", "RPBE single points on 3 structures in our DFT code, with a search for lower electronic states (148 atoms): 312 s on 16 vCPUs (AMD EPYC).", "HSE06-D3(BJ) single points on 3 structures in our DFT code, with a search for lower electronic states (148 atoms): 89 s on one H200.", "r²SCAN+rVV10 force constants by finite differences in our DFT code, 4 runs (144 to 148 atoms): 527 to 1,343 s each on 16 vCPUs (AMD EPYC, Intel Xeon).", "r²SCAN+rVV10 force constants by finite differences in our DFT code (4 atoms): 39 s on 8 vCPUs (AMD EPYC)."]}